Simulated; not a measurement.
{"formula": "K2YCrSe4", "space_group": "P2/m", "property": "electric field gradients and quadrupole couplings", "method": {"name": "r²SCAN+rVV10", "program": "dft", "known_error": "In our tests on 74 crystals, none a known magnet or with a U, 83 quadrupole couplings lay typically 10% from the measured ones, but small ones can be far off, and in four salts with nearly degenerate d orbitals Fe's Mössbauer splittings were mostly 1.6 to 3 times too large."}, "notes": ["The gradients are for atoms at rest. Vzz is the tensor's principal value of largest size. A coupling is the size of eQVzz/h, for the isotope's tabulated quadrupole moment Q (Stone, IAEA, INDC(NDS)-0833, 2021). A site's number counts its element's sites in the structure's order.", "The gradients are those of the magnetic state, whose order, uneven filling of the orbitals or slight distortion can give a site a gradient or an asymmetry that the structure's symmetry forbids. Where it makes a site's atoms differ, the largest is given. An NQR line leaves out the hyperfine field of that order, which would split it.", "The remaining notes are on the crystal's structure and ground state.", "Without a U, the gap in r²SCAN+rVV10 of a compound with moments on an open d shell can be several times too narrow.", "r²SCAN+rVV10 can choose the wrong magnetic order, or give one to a crystal that really has none."], "caution": "Some of these results are doubtful; see the notes after them.", "structure": {"cell": {"a": 6.91, "b": 4.006, "c": 7.867, "beta": 107.27}, "sites": [["K", "1a", 0, 0, 0], ["K", "1e", 0.5, 0.5, 0], ["Y", "1f", 0, 0.5, 0.5], ["Cr", "1g", 0.5, 0, 0.5], ["Se", "2m", 0.256, 0, 0.7021], ["Se", "2n", 0.2922, 0.5, 0.3107]], "relaxed_in": "r²SCAN+rVV10", "starting_structure": "a calculated one from the Alexandria database"}, "values": {"sites": {"K1": {"Vzz_1e21_V_per_m2": -1.67, "asymmetry": 0.26, "Vzz_axis": "at 50° to its shortest bond (to Se)", "isotope": "39K", "quadrupole_coupling_size_MHz": 2.44, "highest_NQR_line_MHz": 1.23}, "K2": {"Vzz_1e21_V_per_m2": -2.55, "asymmetry": 0.38, "Vzz_axis": "at 46° to its shortest bond (to Se)", "isotope": "39K", "quadrupole_coupling_size_MHz": 3.72, "highest_NQR_line_MHz": 1.9}, "Y": {"Vzz_1e21_V_per_m2": 2.66, "asymmetry": 0.87}, "Cr": {"Vzz_1e21_V_per_m2": 0.67, "asymmetry": 0.75, "isotope": "53Cr", "quadrupole_coupling_size_MHz": 2.43, "highest_NQR_line_MHz": 1.33}, "Se1": {"Vzz_1e21_V_per_m2": 14.6, "asymmetry": 0.14}, "Se2": {"Vzz_1e21_V_per_m2": -16.0, "asymmetry": 0.33}}}, "ground_state": {"method": "r²SCAN+rVV10", "program": "dft", "energy_above_hull_meV_per_atom": 60, "magnetic_order": "antiferromagnetic"}, "notes_on_the_results": {"notes": ["Where the asymmetry is near 1, Vzz's sign and axis say little."]}, "run_times": {"this_property": ["r²SCAN+rVV10 single point with electric field gradients (16 atoms, 100 k-points, spin-polarised): 28 s on 16 vCPUs (Intel Xeon)."]}}